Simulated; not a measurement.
{"material": "I4/mmm Mn₃Ga(112) on P-3m1 ZrTe₂(0001)", "family": "joints between two conductors", "design": {"substrate": "ZrTe2", "film": "Mn3Ga", "fit": 1}, "method": "One abrupt interface between two stoichiometric slabs in vacuum, at 0 K, with the film strained to the substrate. Indices are on the axes of each space group's standard setting. Each crystal was relaxed beforehand in r²SCAN+rVV10 in VASP. The learned potential PET-MAD ranked its faces and endings, and with D3 chose the arrangement, and but for magnetic metals and some other magnets set the film's thinning and inner displacements and each slab's far face, which DFT holds as they are. r²SCAN+rVV10 in our DFT code (PAW, 480 eV, dipole correction) relaxed up to 6 Å on each side of the interface, and the same atoms of each slab alone, for up to three pairs of endings. The values are those of the pair with the highest work of separation less the cost of its two cuts, which is the potential's less what the bare slabs gain in DFT.", "check_against_measurements": {"summary": "The works were compared with published values for 30 pairs. The 6 pairs of solid elements, whose values rest on estimated surface energies, were 0.27 J/m² off (root mean square), but the 24 of a metal on a carbide, nitride or boride, mostly measured as liquid drops and then raised by 28% (the median by which the solid metals' calculated surface energies exceed their liquids' measured surface tensions), were 1.3 J/m² too high on average, and their differences hardly beat predicting none (1.15 against 1.26 J/m²). The work functions of 41 faces, nearly all of elements, were 0.31 eV off, and 0.11 eV too low on average. Works between other compounds, and the distance, are unchecked. About a fifth of the library was added after this comparison: most of its magnets, ordered alloys and semimetals, every crystal of over 24 atoms, and those with Pr, Nd or a noble gas.", "properties": {"work of separation": {"bar": "missed, with an error in a change of 1.18 J/m², against a bar of 0.45 and 1.44 for predicting no change", "least_change_taken_as_resolved": "1.45 J/m²"}, "contact potential": {"bar": "missed, with an error in a change of 0.41 eV, against a bar of 0.30 and 0.82 for predicting no change", "least_change_taken_as_resolved": "0.45 eV"}}}, "warnings": ["r²SCAN often makes a magnetic metal's moments too large, as it may Mn₃Ga's.", "Nothing tests how far the two crystals would react in time, or whether this interface could be grown. Other faces, endings or oxygen contents can give very different values."], "caution": "Some of these results are doubtful; see the notes after them.", "substrate": {"formula": "ZrTe2", "space_group": "P-3m1", "lattice_lengths_A": [3.989, 3.989, 6.779], "face": "(0001)", "cells_in_the_ending": 1, "outer_planes_before_relaxing": "Te, Zr at 1.8 Å", "on_the_relaxed_bare_face": "each element's outermost atom lies at a depth of 0.0 Å for Te and 1.8 Å for Zr", "bare_work_function_eV": 5.02}, "film": {"formula": "Mn3Ga", "space_group": "I4/mmm", "lattice_lengths_A": [3.802, 3.802, 7.279], "face": "(112)", "cells_in_the_ending": 1, "outer_planes_before_relaxing": "Mn₃Ga, Mn₃Ga at 2.2 Å", "on_the_relaxed_bare_face": "each element's outermost atom lies at a depth of 0.0 Å for Ga and 0.0 Å for Mn", "note": "The lattice lengths are the unstrained crystal's, and the bare levels the strained film's.", "bare_work_function_eV": 4.67}, "fit": "4 cells of Mn₃Ga(112) on 7 of ZrTe₂(0001), with [20-1] along [5-4-10], in 96.4 Å² and 138 atoms; the film is strained by +1.0% and −1.9% in the plane and +0.5% along its normal", "values": {"work_of_separation_J_per_m2": 0.85, "shortest_distance_across_A": 2.67, "contact_potential_eV": -0.35}, "standard_errors": {}, "definitions": {"work_of_separation_J_per_m2": "The energy to part the interface into two relaxed slabs, with the film still strained.", "shortest_distance_across_A": "The shortest distance between an atom of the substrate and one of the film.", "contact_potential_eV": "The film's work function less the substrate's, on the bare faces that join."}, "search": ["the learned potential PET-MAD, with D3's dispersion, relaxed 32 placings, and has a work of separation of 1.68 J/m² for this one", "ZrTe₂ ends, before relaxing and in one cell of its face, in Te, Zr at 1.8 Å", "Mn₃Ga ends, before relaxing and in one cell of its face, in Mn₃Ga, Mn₃Ga at 2.2 Å", "the potential has no spin, and was given V in place of Mn", "in the search, magnetic Mn₃Ga kept its bulk's structure throughout"], "other_endings": [], "bonding": "shortest distance across 2.67 Å (Mn–Te, the film's atom first); contacts within 1.17 times their covalent radii and 0.7 Å of both atoms' shortest: Mn–Te 12.4 per nm² at 2.67–3.21 Å", "magnetism": ["bulk Mn₃Ga is ferrimagnetic, with 3.7 µB on Mn (opposed) and 2.9 µB on Mn and 2.0 µB for each formula unit, which came lowest from 10 collinear starts in VASP's r²SCAN before it was relaxed, by 82 meV for each magnetic atom; longer and non-collinear orders weren't tried, and the real crystal's may differ", "in our DFT code's spheres, which differ from VASP's, its magnetic atoms nearest the interface have 3.2 to 3.8 µB on Mn, against 3.8 µB on Mn at the bare face; inside the slab they have 2.9 to 3.6 µB on Mn", "with spins started as in the bulk, the joined cell has 60.6 µB, and its parts 65.4"], "moments_of_the_structures_atoms_bohr_magnetons": [-0.0, -0.0, -0.0, -0.0, 0.04, -0.01, -0.0, -0.0, -0.0, -0.0, 0.06, -0.01, -0.0, -0.0, -0.0, 0.0, 0.01, 0.03, -0.0, -0.0, -0.0, -0.0, 0.03, 0.01, -0.0, -0.0, -0.0, -0.0, 0.05, -0.0, -0.0, -0.0, -0.0, 0.0, 0.01, 0.0, -0.0, -0.0, -0.0, 0.01, -0.0, 0.02, -3.78, 3.72, 3.72, -0.08, -3.57, 2.9, 2.92, -0.09, -3.59, 2.86, 2.87, -0.09, -3.58, 2.81, 2.83, -0.09, -3.62, 2.74, 3.0, -0.09, -3.83, 3.71, 3.34, -0.07, -3.78, 3.72, 3.72, -0.08, -3.57, 2.91, 2.92, -0.09, -3.59, 2.86, 2.88, -0.09, -3.56, 2.8, 2.83, -0.09, -3.6, 2.83, 2.82, -0.09, -3.51, 3.21, 3.57, -0.06, -3.78, 3.72, 3.72, -0.08, -3.57, 2.91, 2.92, -0.09, -3.59, 2.87, 2.89, -0.09, -3.56, 2.83, 2.86, -0.09, -3.62, 2.74, 2.76, -0.09, -3.7, 3.31, 3.54, -0.08, -3.78, 3.72, 3.72, -0.08, -3.57, 2.91, 2.92, -0.09, -3.58, 2.88, 2.88, -0.09, -3.58, 2.84, 2.87, -0.09, -3.63, 2.78, 2.92, -0.1, -3.67, 3.6, 3.34, -0.06], "structure": {"cell_A": [[-1.994, 10.362, 0.0], [-7.977, -6.908, 0.0], [0.0, 0.0, 38.4]], "symbols": "Te Zr Te Te Zr Te Te Zr Te Te Zr Te Te Zr Te Te Zr Te Te Zr Te Te Zr Te Te Zr Te Te Zr Te Te Zr Te Te Zr Te Te Zr Te Te Zr Te Mn Mn Mn Ga Mn Mn Mn Ga Mn Mn Mn Ga Mn Mn Mn Ga Mn Mn Mn Ga Mn Mn Mn Ga Mn Mn Mn Ga Mn Mn Mn Ga Mn Mn Mn Ga Mn Mn Mn Ga Mn Mn Mn Ga Mn Mn Mn Ga Mn Mn Mn Ga Mn Mn Mn Ga Mn Mn Mn Ga Mn Mn Mn Ga Mn Mn Mn Ga Mn Mn Mn Ga Mn Mn Mn Ga Mn Mn Mn Ga Mn Mn Mn Ga Mn Mn Mn Ga Mn Mn Mn Ga Mn Mn Mn Ga", "substrate_atoms": 42, "positions_from_the_learned_potential_A": [[-3.99, -2.31, 7.32], [-6.0, -3.47, 9.09], [-5.99, -1.16, 10.85], [-4.02, -2.36, 14.14], [-5.96, -3.57, 15.94], [-6.04, -1.21, 17.66], [-5.99, 1.15, 7.32], [-7.99, -0.02, 9.09], [-7.99, 2.3, 10.85], [-5.96, 1.11, 14.0], [-7.91, -0.01, 15.76], [-7.96, 2.3, 17.63], [-2.0, 1.15, 7.32], [-4.0, -0.02, 9.09], [-4.0, 2.3, 10.85], [-2.02, 1.19, 14.1], [-4.01, -0.02, 15.8], [-3.98, 2.3, 17.57], [-3.99, 4.6, 7.32], [-6.0, 3.44, 9.09], [-5.99, 5.75, 10.85], [-4.05, 4.68, 14.08], [-6.03, 3.37, 15.74], [-5.93, 5.55, 17.72], [-7.98, 4.6, 7.32], [-2.01, 10.35, 9.09], [-7.99, -4.61, 10.85], [-8.0, 4.61, 14.06], [-7.98, -6.87, 15.79], [-8.14, -4.56, 17.66], [-7.98, -2.31, 7.32], [-2.01, 3.44, 9.09], [-2.01, 5.75, 10.85], [-7.91, -2.35, 14.11], [-2.05, 3.58, 15.75], [-1.93, 5.87, 17.66], [-2.0, 8.05, 7.32], [-4.0, 6.89, 9.09], [-2.01, -1.16, 10.85], [-2.02, 8.07, 14.12], [-4.01, 6.95, 15.9], [-2.02, -1.01, 17.69], [-5.28, -0.07, 31.08], [-4.78, -2.66, 31.08], [-2.79, -0.94, 31.08], [-7.28, -1.8, 31.08], [-6.22, -3.02, 28.9], [-4.73, 1.3, 28.9], [-6.72, -0.43, 28.9], [-4.23, -1.29, 28.9], [-3.17, -2.51, 26.73], [-5.66, -1.65, 26.73], [-3.67, 0.08, 26.73], [-5.16, -4.24, 26.73], [-7.1, -2.0, 24.56], [-2.61, -1.14, 24.56], [-4.61, -2.87, 24.56], [-5.11, -0.28, 24.56], [-4.05, -1.5, 22.38], [-6.54, -0.63, 22.38], [-4.55, 1.09, 22.38], [-6.04, -3.22, 22.38], [-7.98, -0.99, 20.21], [-3.49, -0.13, 20.21], [-5.49, -1.85, 20.21], [-5.98, 0.74, 20.21], [-1.29, 3.38, 31.08], [-0.8, 0.79, 31.08], [-6.78, -4.39, 31.08], [-3.29, 1.65, 31.08], [-2.23, 0.43, 28.9], [-8.71, -2.16, 28.9], [-2.73, 3.03, 28.9], [-8.22, -4.75, 28.9], [-7.16, -5.97, 26.73], [-1.68, 1.81, 26.73], [-7.66, -3.38, 26.73], [-1.18, -0.78, 26.73], [-3.11, 1.45, 24.56], [-6.6, -4.6, 24.56], [-0.62, 0.59, 24.56], [-1.12, 3.18, 24.56], [-8.04, -4.95, 22.38], [-2.55, 2.82, 22.38], [-8.54, -2.36, 22.38], [-2.06, 0.23, 22.38], [-3.99, 2.46, 20.21], [-7.48, -3.58, 20.21], [-1.5, 1.6, 20.21], [-2.0, 4.19, 20.21], [-4.29, 6.84, 31.08], [-3.79, 4.24, 31.08], [-1.79, 5.97, 31.08], [-6.28, 5.11, 31.08], [-5.22, 3.89, 28.9], [-3.73, 8.21, 28.9], [-5.72, 6.48, 28.9], [-3.23, 5.62, 28.9], [-2.17, 4.4, 26.73], [-4.67, 5.26, 26.73], [-2.67, 6.99, 26.73], [-4.17, 2.67, 26.73], [-6.1, 4.9, 24.56], [-1.62, 5.77, 24.56], [-3.61, 4.04, 24.56], [-4.11, 6.63, 24.56], [-3.05, 5.41, 22.38], [-5.55, 6.27, 22.38], [-3.55, 8.0, 22.38], [-5.05, 3.68, 22.38], [-6.98, 5.92, 20.21], [-2.5, 6.78, 20.21], [-4.49, 5.06, 20.21], [-4.99, 7.65, 20.21], [-8.27, 3.38, 31.08], [-7.78, 0.79, 31.08], [-5.78, 2.52, 31.08], [-2.29, 8.56, 31.08], [-9.21, 0.43, 28.9], [-7.72, 4.75, 28.9], [-9.71, 3.03, 28.9], [-7.22, 2.16, 28.9], [-6.16, 0.94, 26.73], [-8.65, 1.81, 26.73], [-6.66, 3.53, 26.73], [-8.16, -0.78, 26.73], [-2.11, 8.36, 24.56], [-5.6, 2.31, 24.56], [-7.6, 0.59, 24.56], [-8.1, 3.18, 24.56], [-7.04, 1.96, 22.38], [-9.53, 2.82, 22.38], [-7.54, 4.55, 22.38], [-9.04, 0.23, 22.38], [-2.99, 9.37, 20.21], [-6.48, 3.33, 20.21], [-8.48, 1.6, 20.21], [-8.98, 4.19, 20.21]], "relaxed_positions_A": [[-3.99, -2.31, 7.32], [-6.0, -3.47, 9.09], [-5.99, -1.16, 10.85], [-3.99, -2.26, 14.04], [-5.99, -3.44, 15.77], [-5.97, -1.14, 17.6], [-5.99, 1.15, 7.32], [-7.99, -0.02, 9.09], [-7.99, 2.3, 10.85], [-5.97, 1.18, 14.01], [-7.97, 0.05, 15.75], [-8.01, 2.35, 17.58], [-2.0, 1.15, 7.32], [-4.0, -0.02, 9.09], [-4.0, 2.3, 10.85], [-2.01, 1.24, 14.02], [-3.97, 0.04, 15.76], [-3.98, 2.36, 17.54], [-3.99, 4.6, 7.32], [-6.0, 3.44, 9.09], [-5.99, 5.75, 10.85], [-4.03, 4.68, 14.03], [-6.02, 3.46, 15.75], [-5.96, 5.74, 17.61], [-7.98, 4.6, 7.32], [-2.01, 10.35, 9.09], [-7.99, -4.61, 10.85], [-7.98, 4.66, 14.0], [-7.98, -6.8, 15.74], [-8.03, -4.5, 17.57], [-7.98, -2.31, 7.32], [-2.01, 3.44, 9.09], [-2.01, 5.75, 10.85], [-7.95, -2.25, 14.01], [-2.01, 3.58, 15.73], [-1.98, 5.87, 17.59], [-2.0, 8.05, 7.32], [-4.0, 6.89, 9.09], [-2.01, -1.16, 10.85], [-1.99, 8.13, 14.03], [-3.98, 6.99, 15.77], [-1.96, -1.04, 17.58], [-5.26, -0.15, 31.07], [-4.76, -2.74, 31.07], [-2.77, -1.01, 31.07], [-7.25, -1.88, 31.07], [-6.2, -3.1, 28.9], [-4.7, 1.22, 28.9], [-6.7, -0.51, 28.9], [-4.2, -1.37, 28.9], [-3.15, -2.59, 26.72], [-5.64, -1.73, 26.72], [-3.65, 0.0, 26.72], [-5.14, -4.32, 26.72], [-7.09, -2.07, 24.56], [-2.6, -1.21, 24.56], [-4.6, -2.93, 24.56], [-5.1, -0.34, 24.57], [-4.08, -1.52, 22.4], [-6.58, -0.65, 22.41], [-4.56, 1.06, 22.43], [-6.07, -3.25, 22.38], [-8.01, -1.02, 20.15], [-3.52, -0.16, 20.09], [-5.53, -1.85, 20.2], [-6.01, 0.74, 20.31], [-1.27, 3.3, 31.07], [-0.77, 0.71, 31.07], [-6.76, -4.47, 31.07], [-3.27, 1.58, 31.07], [-2.21, 0.36, 28.9], [-8.69, -2.23, 28.9], [-2.71, 2.95, 28.9], [-8.19, -4.82, 28.9], [-7.14, -6.04, 26.72], [-1.65, 1.73, 26.72], [-7.63, -3.45, 26.72], [-1.15, -0.86, 26.72], [-3.1, 1.38, 24.57], [-6.59, -4.65, 24.57], [-0.61, 0.52, 24.56], [-1.11, 3.12, 24.57], [-8.06, -4.99, 22.42], [-2.58, 2.78, 22.43], [-8.56, -2.39, 22.39], [-2.07, 0.19, 22.39], [-3.99, 2.43, 20.21], [-7.53, -3.63, 20.16], [-1.49, 1.59, 20.16], [-2.05, 4.15, 20.31], [-4.26, 6.76, 31.07], [-3.76, 4.17, 31.07], [-1.77, 5.89, 31.07], [-6.26, 5.03, 31.07], [-5.2, 3.81, 28.9], [-3.71, 8.13, 28.9], [-5.7, 6.4, 28.9], [-3.21, 5.54, 28.9], [-2.15, 4.32, 26.72], [-4.64, 5.18, 26.72], [-2.65, 6.91, 26.72], [-4.14, 2.59, 26.72], [-6.09, 4.84, 24.57], [-1.6, 5.7, 24.56], [-3.6, 3.98, 24.57], [-4.1, 6.57, 24.56], [-3.09, 5.38, 22.4], [-5.57, 6.24, 22.42], [-3.57, 7.97, 22.4], [-5.06, 3.65, 22.38], [-7.02, 5.9, 20.2], [-2.54, 6.75, 20.16], [-4.53, 5.07, 20.15], [-5.05, 7.63, 20.31], [-8.25, 3.3, 31.07], [-7.75, 0.71, 31.07], [-5.76, 2.44, 31.07], [-2.27, 8.48, 31.07], [-9.19, 0.36, 28.9], [-7.69, 4.67, 28.9], [-9.69, 2.95, 28.9], [-7.2, 2.08, 28.9], [-6.14, 0.86, 26.72], [-8.63, 1.73, 26.72], [-6.64, 3.45, 26.72], [-8.13, -0.86, 26.72], [-2.1, 8.29, 24.56], [-5.6, 2.26, 24.57], [-7.6, 0.52, 24.56], [-8.1, 3.12, 24.57], [-7.07, 1.93, 22.41], [-9.57, 2.79, 22.4], [-7.55, 4.52, 22.42], [-9.06, 0.2, 22.38], [-3.01, 9.34, 20.19], [-6.52, 3.29, 20.11], [-8.48, 1.6, 20.18], [-9.0, 4.17, 20.32]], "largest_force_eV_per_A": 0.073}, "notes_on_the_results": {"warnings": ["ZrTe₂ has few states at its Fermi level, which its faces, strain or doping can therefore move, and it's calculated without spin–orbit coupling."]}, "run_times": ["structure search with the learned potential PET-MAD and D3 (138 atoms): 151 s on 16 vCPUs (AMD EPYC).", "r²SCAN+rVV10 relaxation of a slab in our DFT code, 3 runs (42 to 138 atoms): 17 to 1,724 s each on 16 vCPUs (AMD EPYC).", "r²SCAN+rVV10 single point of a slab in our DFT code, 2 runs (96 to 138 atoms): 97 to 654 s each on 60 vCPUs (Intel Xeon).", "r²SCAN+rVV10 single point of a slab in our DFT code (42 atoms): 24 s on 16 vCPUs (AMD EPYC)."]}